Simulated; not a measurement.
{"formula": "NpBr4", "space_group": "P2/c", "property": "orbital make-up of the electronic states", "method": {"name": "r²SCAN+rVV10, with Löwdin's projections of the states", "program": "our DFT code", "known_error": "In our tests on 61 crystals, our DFT code and VASP agreed within 0.05 eV on a centre and 1 point on a share nine times in ten, but another choice of orbitals often changes a share by 10 to 60% of itself, and typically moves a centre by 0.1 eV, or by 0.3 for an early metal's d and 0.7 for a metal's p."}, "notes": ["Our DFT code projects the states on free atoms' orbitals, made orthogonal by Löwdin's method, and our own script averages over energy, so counts and shares are approximate.", "A shell's centre is the mean energy of the middle 80% of its filled states, over all its element's atoms, and its marks are the means around their 10% and 90% points. Its count includes its share of the bonds, so a formally empty shell has one too.", "Energies are from the valence-band top, and states are counted down to −12 eV, or −17 for Np 6d and Br 4p. A shell may have gaps between its marks, so its centre is a mean and needn't be a level. Weight in a distant band can pull a mark far out, and the centre too.", "In reality the 5f states of Np are much changed by spin–orbit coupling and by correlation, which are left out, so their figures are only a rough guide.", "The shares of the highest filled and the lowest empty state are means over any states that are degenerate with them. Those within 0.3 eV can differ, since a flatter band nearby can outweigh that state.", "The rest of the states lies in shells that aren't named, such as most elements' outer s, or in no orbital, as between the atoms. Most metals' empty p shells aren't projected on, so their neighbours' counts and shares take in part of that weight.", "The d shell of Np is wide enough to take in part of the neighbours' states, so its weight in the filled states can be too high.", "These states are calculated without spin–orbit coupling, which would split Br 4p.", "The remaining notes are on the crystal's structure and ground state.", "A partly filled 5f shell has several states in r²SCAN, and a calculation can end in one that is up to 0.1 eV per atom above the lowest, with another gap and another ranking of the magnetic orders.", "The ground state's moments on neptunium are the spins alone, without the orbital moments that spin–orbit coupling brings. The real moments on neptunium, and their order, may be quite different, or they may vanish.", "r²SCAN puts the filled 5f levels of neptunium too high and the empty ones too low, so the real gap may be much wider than r²SCAN's, as it was by 1.5 to 2 eV in our tests of three dioxides.", "r²SCAN+rVV10 can choose the wrong magnetic order, or give one to a crystal that really has none."], "caution": "The crystal's structure or ground state is in some doubt; see the notes after the results.", "structure": {"cell": {"a": 6.871, "b": 7.779, "c": 7.048, "beta": 111.43}, "sites": [["Np", "2e", 0, 0.1548, 0.25], ["Br", "4g", 0.2425, 0.1171, 0.0017], ["Br", "4g", 0.2602, 0.3802, 0.4923]], "relaxed_in": "r²SCAN+rVV10", "starting_structure": "a calculated one from the Open Quantum Materials Database"}, "values": {"filled_shells": {"Np 6d": {"electrons_per_atom": 2.2, "centre_eV": null, "lower_mark_eV": null, "upper_mark_eV": -1.2}, "Np 5f": {"electrons_per_atom": 3.9, "centre_eV": -0.85, "lower_mark_eV": -1.9, "upper_mark_eV": -0.2}, "Br 4p": {"electrons_per_atom": 5.2, "centre_eV": -1.87, "lower_mark_eV": -3.2, "upper_mark_eV": -0.7}}, "shares_within_0.3_eV_of_the_valence_band_top_percent": {"Np 5f": 53, "Br 4p": 45, "Np 6d": 1, "the rest": 1}, "shares_within_0.3_eV_of_the_conduction_band_bottom_percent": {"Np 5f": 86, "Br 4p": 9, "Np 6d": 3, "the rest": 2}, "shares_of_the_highest_filled_state_percent": {"Br 4p": 54, "Np 5f": 43, "Np 6d": 3, "the rest": 1}, "shares_of_the_lowest_empty_state_percent": {"Np 5f": 91, "Br 4p": 4, "Np 6d": 3, "the rest": 1}, "other_spins_edge_below_the_valence_band_top_eV": 0.45, "other_spins_edge_above_the_conduction_band_bottom_eV": 0.91, "top_and_bottom_have_opposite_spins": false}, "ground_state": {"method": "r²SCAN+rVV10", "program": "our DFT code", "energy_above_hull_meV_per_atom": 15, "magnetic_order": "ferromagnetic", "kind_of_order_is_decided_in_this_method": false}, "notes_on_the_results": {"notes": ["Part of Np 6d lies far down, among the s bands, which pull its lower mark down to −14.1 eV, and can pull its centre too, which comes out at −3.98 eV, so neither is given as a value.", "The remaining notes are on the crystal's structure and ground state.", "The crystal lies 15 meV per atom above another structure of this formula, one built by analogy with a form of ThBr₄, in space group I4_1/a.", "The magnetic order is undecided, since the lowest states are too close to rank with confidence.", "The gap depends on the order: in r²SCAN+rVV10 and on the same k-points, another state, with opposed spins and no net moment, has a gap that is 0.13 eV wider.", "The magnetic order is in doubt, since the runs that ranked the orders may have filled the orbitals differently."]}, "run_times": {"this_property": ["Our DFT code, r²SCAN+rVV10 single point with density of states (10 atoms, 4×4×4 k-mesh, 567-point k-mesh for the density of states, spin-polarised): 3.8 min on 16 vCPUs (Intel Xeon)."]}}